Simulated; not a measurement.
{"formula": "Rb2Cu2TiS4", "space_group": "P4_2/mcm", "property": "relaxed structure and ground state", "method": {"name": "PBE+D3", "program": "dft", "in_general": "The crystal is relaxed with density functional theory in a plane-wave PAW code, using PBE+D3, with spin. That is PBE, a GGA functional, with the D3(BJ) correction for dispersion forces. DFT starts from a learned potential's guess (PET-MAD or PET-OMat) where that lies near the starting structure, and from the starting structure too where the guess goes far. A few collinear magnetic orders are tried wherever a moment survives, and the relaxation keeps the starting symmetry unless such an order lowers it. All this is at 0 K, for perfectly ordered crystals, without zero-point energy, spin–orbit coupling or a Hubbard U."}, "structure": {"cell": {"a": 5.535, "c": 13.099}, "sites": [["Rb", "4i", 0.2611, 0.2611, 0], ["Cu", "4e", 0, 0.5, 0.25], ["Ti", "2b", 0, 0, 0.25], ["S", "8o", 0.2409, 0.2409, 0.3474]], "relaxed_in": "PBE+D3", "starting_structure": "a measured one from the Crystallography Open Database", "before_relaxation": {"space_group": "P4_2/mcm", "cell": {"a": 5.605, "c": 13.154}, "sites": [["Rb", "4i", 0.2631, 0.2631, 0], ["Cu", "4e", 0, 0.5, 0.25], ["Ti", "2b", 0, 0, 0.25], ["S", "8o", 0.2368, 0.2368, 0.348]]}}, "values": {"volume_Å3_per_atom": 22.29, "density_g_per_cm3": 3.92, "formation_energy_eV_per_atom": -1.078, "band_gap_eV": 1.63, "least_direct_gap_eV": 1.85, "magnetic_order": "none"}, "measured": ["Measured at 153 K: a = 5.605 Å and c = 13.154 Å (Huang and Ibers, Inorganic Chemistry, 2001; COD 4319681). The relaxed volume is 2.9% smaller. In the measured cell, the relaxed fractional coordinates put every atom within 0.04 Å of its measured place."], "notes_on_the_results": {"notes": ["Relaxed Rb₂Cu₂TiS₄: space group P4_2/mcm, 18 atoms in the primitive cell, 22.29 Å³ per atom, 3.92 g/cm³", "Neighbours: Rb has 8 S (4 at 3.41 and 4 at 3.42 Å) [RbS₈ cube]. Cu has 4 S at 2.34 Å and 2 Ti at 2.77 Å [CuS₄ tetrahedron, angles 104 to 114°]. Ti has 4 S at 2.28 Å and 4 Cu at 2.77 Å [TiS₄ tetrahedron]. S has 1 Ti at 2.28 Å, 2 Cu at 2.34 Å and 4 Rb (2 at 3.41 and 2 at 3.42 Å). The shortest Rb–Rb distance is 3.74 Å, Rb–Cu 3.82 Å, Rb–Ti 3.86 Å and Cu–Cu 3.91 Å.", "Formation energy: −1.078 eV per atom, from bcc Rb (space group Im-3m), fcc Cu (space group Fm-3m), ω-Ti (space group P6/mmm; PBE+D3 puts this form 15 meV per atom lower than hcp Ti) and orthorhombic S₈ (space group Fddd).", "Magnetism: no moments survive from a start with parallel spins.", "Band gap (PBE+D3): 1.63 eV, indirect, from M to Γ. The least direct gap is 1.85 eV, at Γ."]}, "run_times": {"this_calculation": ["PBE+D3 single point, 2 runs (18 atoms): 14 s (100 k-points) and 16 s (32 k-points, spin-polarised) on 4 vCPUs (AMD EPYC).", "PBE+D3 relaxation (18 atoms, 32 k-points, 5 steps): 12 s on 4 vCPUs (AMD EPYC).", "PBE+D3 single point with band energies, 2 runs (18 atoms, 32 k-points): 8 s (bands at 6 k-points) and 13 s (bands at 25 k-points) on 4 vCPUs (AMD EPYC).", "s-dftd3, D3 dispersion energies at several volumes (18 atoms): 1 s on 4 vCPUs (Intel Xeon).", "Together these used 4.3 vCPU-minutes."]}}